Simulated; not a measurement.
{"formula": "C5H7N3O2S", "space_group": "P2_1/c", "property": "relaxed structure and formation energy", "method": {"name": "r²SCAN+rVV10", "program": "dft", "known_error": "On molecular and organic crystals with hydrogen in our tests, none with a Hubbard U, it put 14 formation energies 0.1 eV per atom below their measured enthalpies, and made volumes 5% too small, on average. Its competing phases and elements may have used any of our builds. Put on one zero, their energies agreed within 0.13 meV per atom in nine of ten, but about one magnetic run in fifty ended in another state."}, "notes": ["The hull is built from a list of measured and predicted phases of these elements, in the same method. Most of those were relaxed by a learned potential and then loosely by DFT, which in a few left the potential's cell as it was.", "The formation energy leaves out zero-point energy, which matters with so much hydrogen.", "The cohesive energy is relative to free atoms, and not to free molecules.", "An organic compound can lie far above the hull and still keep, since its bonds change only over high barriers.", "The groups are judged by their atoms' distances, and leave out bonds to metals.", "A label such as C1 counts that element's sites, in the structure's order.", "The formation energy is relative to graphite, H₂ molecules, O₂ molecules, N₂ molecules and orthorhombic S₈."], "caution": "Some of these results are doubtful; see the notes after them.", "structure": {"cell": {"a": 7.493, "b": 6.476, "c": 15.467, "beta": 107.73}, "sites": [["C", "4e", 0.0565, 0.1656, 0.3915], ["C", "4e", 0.2643, 0.098, 0.5492], ["C", "4e", 0.2677, 0.6475, 0.954], ["C", "4e", 0.3406, 0.1991, 0.2092], ["C", "4e", 0.3866, 0.6961, 0.0391], ["H", "4e", 0.047, 0.5665, 0.1537], ["H", "4e", -0.0123, 0.2275, 0.9256], ["H", "4e", 0.1291, 0.2527, 0.3522], ["H", "4e", 0.3031, 0.0649, 0.2424], ["H", "4e", 0.3044, 0.1595, 0.7381], ["H", "4e", 0.4723, 0.6675, 0.5582], ["H", "4e", 0.4893, 0.1943, 0.2161], ["O", "4e", 0.1438, 0.6799, 0.8011], ["O", "4e", 0.3129, 0.5694, 0.3788], ["N", "4e", 0.1889, 0.0429, 0.461], ["N", "4e", 0.239, 0.7575, 0.8737], ["N", "4e", 0.3844, 0.543, 0.0978], ["S", "4e", 0.2038, 0.1745, 0.0916]], "relaxed_in": "r²SCAN+rVV10", "before_relaxation": {"source": "a measured one from the Crystallography Open Database", "space_group": "P2_1/c", "cell": {"a": 7.769, "b": 6.575, "c": 16.446, "beta": 112.56}, "sites": [["C", "4e", 0.074, 0.1923, 0.3929], ["C", "4e", 0.261, 0.0915, 0.5486], ["C", "4e", 0.2722, 0.6287, 0.9531], ["C", "4e", 0.3345, 0.2302, 0.2063], ["C", "4e", 0.3785, 0.6936, 0.0361], ["H", "4e", 0.032, 0.631, 0.135], ["H", "4e", 0.041, 0.192, 0.907], ["H", "4e", 0.137, 0.227, 0.354], ["H", "4e", 0.298, 0.12, 0.224], ["H", "4e", 0.303, 0.134, 0.723], ["H", "4e", 0.444, 0.695, 0.557], ["H", "4e", 0.463, 0.229, 0.213], ["O", "4e", 0.1456, 0.6468, 0.8039], ["O", "4e", 0.3192, 0.6064, 0.377], ["N", "4e", 0.196, 0.0564, 0.4609], ["N", "4e", 0.2434, 0.7282, 0.8731], ["N", "4e", 0.3709, 0.5567, 0.0956], ["S", "4e", 0.1989, 0.1919, 0.0913]]}}, "values": {"formation_energy_eV_per_atom": -0.087, "energy_above_hull_meV_per_atom": 392, "cohesive_energy_eV_per_atom": 4.42, "band_gap_eV": 1.97, "gap_is_direct": false, "least_direct_gap_eV": 2.06, "density_g_per_cm3": 1.61, "volume_Å3_per_atom": 9.93, "magnetic_order": "none", "covalent_groups_of_non_metals_per_formula_unit": {"C5H7N3O2S": 1}, "dimensions_of_bonding": 0, "is_polar": false, "nearest_neighbours_Å": {"C–H": 1.08, "O–N": 1.24, "C–N": 1.34, "C–C": 1.38, "C–S": 1.73}, "neighbours": {"C1": "3 H (1 at 1.08 and 2 at 1.09 Å) and 1 N at 1.46 Å", "C2": "2 N at 1.34 and 1.36 Å (113° apart) and 1 S at 1.73 Å", "C3": "1 C at 1.38 Å and 2 N at 1.39 Å", "C4": "3 H at 1.09 Å and 1 S at 1.80 Å", "C5": "1 H at 1.08 Å, 1 N at 1.35 Å and 1 C at 1.38 Å (N–C–C 110°)", "H1, H2, H3, H4, H5, H6 and H7": "1 C at 1.08 to 1.09 Å", "O1 and O2": "1 N at 1.24 Å", "N1": "3 C (1 at 1.36, 1 at 1.39 and 1 at 1.46 Å)", "N2": "2 O at 1.24 Å (123° apart) and 1 C at 1.39 Å", "N3": "2 C at 1.34 and 1.35 Å (106° apart)", "S": "2 C at 1.73 and 1.80 Å (100° apart)"}, "lowest_mixture_of_other_formulas": [{"formula": "NH4CH2O2N", "space_group": "Ibam", "share_of_atoms": 0.48, "formation_energy_eV_per_atom": -0.731, "structure_is_from": "the Materials Project"}, {"formula": "C", "share_of_atoms": 0.234}, {"formula": "(NH4)2S5", "space_group": "P2_1/c", "share_of_atoms": 0.149, "formation_energy_eV_per_atom": -0.3, "structure_is_from": "the Materials Project"}, {"formula": "(NH4)2SO4", "space_group": "Pna2_1", "share_of_atoms": 0.089, "formation_energy_eV_per_atom": -0.92, "structure_is_from": "the Materials Project"}, {"formula": "N2", "space_group": "P4_2/mnm", "share_of_atoms": 0.048, "formation_energy_eV_per_atom": -0.047, "structure_is_from": "the Materials Project"}], "energy_above_that_mixture_meV_per_atom": 392}, "measured": ["The calculation began from the structure of COD 2009798 (Olszak et al., Acta Crystallographica C, 1994, doi:10.1107/S0108270193012521).", "Measured: volume 10.54 Å³/atom (291 K, diffraction).", "Measured: volume 10.78 Å³/atom (293 K, diffraction)."], "notes_on_the_results": {"notes": ["DFT reaches this structure both by itself and after a learned potential has taken the relaxation's first steps. No distortion of lower symmetry was looked for, except any that an order of spins or orbitals brings, so the crystal may be unstable against one.", "Its volume ends 8% smaller than in the measured structure from which it began. The calculation leaves out thermal and zero-point expansion.", "The strongest bonds, judged by their lengths, form separate C₅H₇O₂N₃S groups, and the shortest contact between those is H–O at 2.22 Å. Between atoms other than H it is C–O at 3.07 Å.", "Another structure of this formula, in space group P2_1/c too, made of separate C₅H₇O₂N₃S molecules whose atoms are bonded differently, lies 216 meV per atom below the crystal. That structure has a formation energy of −0.303 eV per atom and 9.8 Å³ per atom, and is listed with 72 atoms in its primitive cell. On its own mesh of k-points, that structure's gap is 3.8 eV in r²SCAN+rVV10.", "No moments survive from a start with parallel spins.", "The band gap is indirect, from the zone-boundary point k = (0.5, 0, 0) to a point near k = (0.37, 0.46, −0.58). The least direct gap lies at a point near k = (0.49, 0.24, −0.01). Here k is in the reciprocal axes of the conventional cell.", "In our tests on crystals of molecules, so narrow a gap in r²SCAN+rVV10 was typically 25 to 40% narrower than HSE06's, which may itself be too narrow."]}, "run_times": {"relaxation_and_ground_state": ["The learned potential PET-MAD, first guess at the structure, which DFT may not use (72 atoms): 27 s on 4 vCPUs (AMD EPYC).", "r²SCAN+rVV10 single point, 2 runs (72 atoms, 12 k-points, spin-polarised): 8 s each on 16 vCPUs (AMD EPYC).", "r²SCAN+rVV10 relaxation, 5 runs (72 atoms): from 16 s (12 k-points, 2 steps) to 45 s (8 k-points, 15 steps) on 16 vCPUs, summing to 2.4 min.", "r²SCAN+rVV10 single point with band energies, 3 runs (72 atoms, 12 k-points): from 12 s (bands at 41 k-points) to 43 s (bands at 54 k-points) on 16 vCPUs, summing to 89 s.", "Together these used 69 vCPU-minutes."]}}